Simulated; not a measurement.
{"material": "amorphous C₉₅B₅ at 3.021 g/cm³", "nominal_atomic_percent": {"B": 5.0, "C": 95.0}, "how_its_cells_were_made": "Learned potentials (NEPs) cooled 6 melts of about 98 atoms (starting temperature 5200 to 5800 K) at 50 to 810 K/ps, at the stated density. Of several coolings of each, the amorphous one of lowest energy was annealed by the learned potential PET-MAD. The amorphous ones were 4 from NEP89. VASP, in r²SCAN+rVV10 without spin, then relaxed each glass's atoms at 0 K. Springs hindered gas molecules from forming while it was hot. The density is an input. So fast a quench leaves far more dangling bonds than a real film has, and the composition may really crystallise or unmix.", "cell": "Number 3 of 4. One cell's values scatter about the glass's.", "atoms_in_the_cell": {"B": 4, "C": 93}, "structure": {"method": "A learned potential's quench, last relaxed in r²SCAN+rVV10 by our DFT code.", "cubic_cell_side_angstrom": 8.608, "positions_angstrom": {"B": [[1.72, 2.29, 6.49], [1.22, 8.57, 6.96], [5.01, 0.91, 1.35], [0.62, 7.73, 5.54]], "C": [[1.57, 0.13, 0.8], [7.37, 8.21, 4.66], [0.81, 0.85, 8.29], [3.97, 1.21, 5.85], [6.32, 7.54, 0.72], [7.33, 0.93, 3.83], [3.76, 7.54, 1.95], [6.07, 8.35, 1.98], [5.27, 5.68, 6.91], [0.14, 2.01, 5.4], [3.62, 4.01, 3.28], [3.8, 8.19, 3.32], [2.59, 3.32, 3.97], [4.54, 3.28, 2.54], [1.55, 3.68, 0.05], [2.97, 4.39, 0.04], [3.13, 6.15, 4.52], [7.14, 6.9, 4.16], [8.56, 2.68, 1.82], [1.87, 0.98, 2.01], [6.86, 5.95, 7.02], [2.73, 1.8, 5.53], [7.55, 7.95, 8.48], [5.9, 1.25, 7.5], [1.48, 6.34, 1.97], [0.75, 3.3, 5.76], [3.04, 6.22, 1.84], [5.25, 5.98, 3.12], [5.19, 3.23, 6.16], [7.68, 8.41, 5.99], [0.06, 1.69, 3.96], [1.42, 8.03, 4.12], [6.06, 3.16, 0.71], [6.11, 5.26, 2.03], [6.08, 5.99, 0.71], [7.08, 5.32, 8.43], [7.84, 5.19, 6.03], [4.12, 2.34, 8.09], [7.75, 4.15, 3.59], [2.92, 0.17, 8.57], [1.66, 4.04, 4.78], [4.79, 6.19, 8.35], [1.49, 5.82, 7.09], [0.35, 5.1, 1.59], [8.29, 2.96, 3.22], [3.29, 5.84, 0.2], [6.13, 3.17, 5.11], [2.67, 8.02, 7.23], [7.36, 1.7, 7.45], [2.45, 6.57, 7.67], [6.01, 5.9, 4.46], [1.04, 7.41, 1.04], [7.14, 0.67, 2.37], [5.6, 3.84, 1.82], [7.76, 5.23, 2.56], [7.58, 3.16, 7.53], [0.73, 6.12, 5.82], [2.95, 1.67, 0.03], [3.94, 3.76, 7.96], [7.99, 0.86, 0.02], [4.76, 1.95, 6.81], [5.66, 8.29, 7.18], [0.73, 3.68, 1.28], [1.79, 5.45, 4.9], [0.84, 6.92, 3.21], [7.88, 1.4, 1.43], [8.09, 6.47, 3.29], [4.93, 7.91, 5.85], [7.93, 1.24, 6.23], [2.93, 7.66, 4.47], [2.91, 1.73, 1.57], [6.21, 1.81, 4.59], [0.79, 4.74, 7.79], [5.07, 7.67, 8.46], [3.74, 5.49, 3.21], [4.97, 6.39, 5.55], [3.51, 8.3, 5.95], [5.43, 1.88, 0.23], [4.95, 1.0, 4.74], [6.94, 4.53, 4.8], [4.19, 1.84, 2.33], [7.02, 7.61, 7.1], [8.49, 5.58, 0.21], [2.6, 1.74, 4.1], [4.83, 4.27, 6.95], [6.89, 3.85, 8.43], [4.09, 8.36, 0.74], [1.67, 2.21, 8.05], [8.52, 4.03, 6.77], [3.93, 1.07, 3.57], [0.01, 7.04, 0.29], [5.05, 7.48, 2.78], [1.42, 0.93, 3.46]]}}, "density": {"method": "It's an input.", "g_per_cm3": 3.02}, "pressure": {"method": "The static pressure at that density, in r²SCAN+rVV10 by our DFT code.", "known_error": "It was within 1.5 GPa of VASP's in 19 films. It depends on the quench, and isn't a prediction of a deposited film's stress.", "gpa": 2.1}, "thermal_conductivity": {"method": "Calculated by the harmonic theory of Allen and Feldman, in r²SCAN+rVV10 without spin, by our plane-wave PAW DFT code. That relaxed the cell's atoms again at its volume, to 0.003 eV/Å, and found its force constants by perturbation theory, at 500 eV and the k-point (¼, ¼, ¼). They were interpolated to 4×4×4 wavevectors. The long-ranged forces of the Born charges are left out in this cell, where the filled and empty levels at that k-point, which may be a defect's, lie within 0.5 eV, and the levels there are smeared by 0.05 eV. A mode's diffusivity sums its couplings to the others by the heat flux, and we gave that sum's delta function a Gaussian's standard deviation of 3 meV, which is four spacings of the lower half of the modes. The modes have Bose–Einstein statistics, and the structure is frozen at every temperature. Anharmonicity, the long free paths of sound waves, any electrons' heat and a film's interfaces are left out.", "known_error": "It failed its check, and can read far too low. For 17 films of silicon nitride, silicon and carbon at room temperature, it gave a median 0.7 of the measured value, and 0.4 to 1.0 for eight in ten. It told them apart no better than one constant does. Hydrogenated silicon came out at a third of the measured value, and a bulk diamond-like carbon at under a tenth. Three carbon films read 0.8 to 1.5 at room temperature, and 0.4 to 0.9 at 100 K.", "cautions": ["Some of these results are doubtful; see the notes after them."], "at_300_k_w_per_m_k": 2.3, "along_x_y_and_z_at_300_k_w_per_m_k": [2.07, 2.6, 2.23], "by_temperature_w_per_m_k": {"100 K": 0.457, "150 K": 0.925, "200 K": 1.42, "250 K": 1.89, "300 K": 2.3, "400 K": 2.92, "500 K": 3.33, "600 K": 3.61}, "notes_on_the_results": {"cautions": ["In this cell, halving or doubling the Gaussian changes the value at 300 K by 13%.", "In this cell, halving or doubling the Gaussian changes the value at 100 K by 40%."]}}, "notes_on_the_results": {"remarks": ["2 of the 6 melts ended with crystallites or stacked layers, and are left out."]}, "run_times": ["r²SCAN+rVV10 relaxation, perturbation theory and Allen–Feldman sums in our DFT code (97 atoms): 245 s on 16 vCPUs (AMD EPYC)."]}